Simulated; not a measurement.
{"formula": "Mn3SnBr8", "space_group": "R-3m", "property": "electric field gradients and quadrupole couplings", "method": {"name": "r²SCAN+U+rVV10 (U = 1.7 eV on Mn)", "program": "dft", "known_error": "In our tests on 74 crystals, none a known magnet or with a U, 83 quadrupole couplings lay typically 10% from the measured ones, but small ones can be far off, and in four salts with nearly degenerate d orbitals Fe's Mössbauer splittings were mostly 1.6 to 3 times too large."}, "notes": ["The gradients are for atoms at rest. Vzz is the tensor's principal value of largest size. A coupling is the size of eQVzz/h, for the isotope's tabulated quadrupole moment Q (Stone, IAEA, INDC(NDS)-0833, 2021). A site's number counts its element's sites in the structure's order.", "Spin–orbit coupling is left out, which can move the gradients at and beside Sn. In our tests it moved some heavy elements' by next to nothing, and Bi's in Bi₂Se₃ by over half.", "The gradients are those of the magnetic state, whose order, uneven filling of the orbitals or slight distortion can give a site a gradient or an asymmetry that the structure's symmetry forbids. Where it makes a site's atoms differ, the largest is given. An NQR line leaves out the hyperfine field of that order, which would split it.", "The remaining notes are on the crystal's structure and ground state.", "In our tests on five chlorides and bromides, the gap in r²SCAN with a U was up to 1.5 eV too narrow.", "r²SCAN+U+rVV10 can choose the wrong magnetic order, or give one to a crystal that really has none."], "caution": "Some of these results are doubtful; see the notes after them.", "structure": {"cell": {"a": 7.987, "c": 18.785}, "sites": [["Mn", "9d", 0.5, 0, 0.5], ["Sn", "3b", 0, 0, 0.5], ["Br", "6c", 0, 0, 0.2466], ["Br", "18h", 0.154, 0.846, 0.0842]], "relaxed_in": "r²SCAN+U+rVV10 (U = 1.7 eV on Mn)", "starting_structure": "a calculated one from the Alexandria database"}, "values": {"sites": {"Mn": {"Vzz_1e21_V_per_m2": -1.1, "asymmetry": 0.95, "isotope": "55Mn", "quadrupole_coupling_size_MHz": 8.76, "highest_NQR_line_MHz": 2.34}, "Sn": {"Vzz_1e21_V_per_m2": 2.3, "asymmetry": 0.0}, "Br1": {"Vzz_1e21_V_per_m2": -6.61, "asymmetry": 0.0, "Vzz_axis": "along c", "isotope": "79Br", "quadrupole_coupling_size_MHz": 49.3, "highest_NQR_line_MHz": 24.7}, "Br2": {"Vzz_1e21_V_per_m2": 4.15, "asymmetry": 0.61, "Vzz_axis": "at right angles to c", "isotope": "79Br", "quadrupole_coupling_size_MHz": 31.0, "highest_NQR_line_MHz": 16.4}}}, "ground_state": {"method": "r²SCAN+U+rVV10", "program": "dft", "energy_above_hull_meV_per_atom": 33, "magnetic_order": "antiferromagnetic"}, "notes_on_the_results": {"notes": ["By Löwdin's projections, Br1's p orbital along the axis of Vzz holds 1.89 electrons, and the two across it 1.86 each on average; Br2's p orbital along the axis of Vzz holds 1.84 electrons, and the two across it 1.83 each on average. These counts move charge from anions to cations, so they compare only between sites with like neighbours, and to about 0.03 electron. In our tests an imbalance of under 0.2 electron followed the gradient poorly.", "Where the asymmetry is near 1, Vzz's sign and axis say little.", "The remaining notes are on the crystal's structure and ground state.", "The crystal's relaxation began in space group C2/m with 12 atoms in the primitive cell, and ended within 0.03 Å of the higher symmetry of space group R-3m."]}, "run_times": {"this_property": ["r²SCAN+U+rVV10 single point with electric field gradients (24 atoms, 64 k-points, spin-polarised): 44 s on 16 vCPUs (Intel Xeon).", "r²SCAN+U+rVV10 single point (24 atoms, 64 k-points, spin-polarised): 38 s on 16 vCPUs (Intel Xeon).", "Together these used 22 vCPU-minutes."]}}